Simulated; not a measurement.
{"formula": "BeAs2", "space_group": "C2/c", "property": "point defect", "of": {"defect": "Si on As's site", "site": ["As", "8f", 0.2381, 0.3122, 0.2504]}, "method": {"name": "DD-RSH-CAM supercell at one k-point, with the atoms held where r²SCAN left them after a search in PBEsol, and corrected for its size", "program": "VASP 6.6.1, with our DFT code for the band gap and the permittivities, and pydefect 0.10.1 for the correction", "known_error": "Four deep acceptors' levels were 0.4 to 1.2 eV deeper than measured."}, "notes": ["Charges from +1 to −1 were calculated, in a supercell of 48 atoms whose images lie 9.9 Å apart. There, at one mean-value k-point, away from Γ, VASP relaxed ten defect structures with PBEsol, and then, with r²SCAN, the best at each charge that the defect held. A relaxation stops, often at its first step in the second functional, once it is predicted to gain under 4 meV more in the first or 8 meV in the second, and that gain is counted. One that runs out of steps may have up to 50 meV left. The size correction (after Kumagai and Oba) uses a static permittivity of 11.5 to 12.0 by axis. Of three sites it is on the one that is lowest at a charge of −1, by 0.04 and 0.22 eV in PBEsol. Its other charges were started only there, and on another site its levels may differ. Of the five sites that As has, only three were calculated.", "Only the nearest neighbours are listed, so longer bonds may be left out.", "A shallow level's depth isn't the hybrid's own, since the model takes its mass and permittivity from the study in r²SCAN."], "caution": "Some of these results are doubtful; see the notes after them.", "values": {"host_band_gap_eV": 1.0, "stable_charges": [0, -1], "transition_levels": [{"charges": "0/-1", "above_valence_band_eV": 0.03, "below_conduction_band_eV": 0.98, "kind": "shallow acceptor"}]}, "structure": {"cell": {"a": 10.694, "b": 10.692, "c": 8.369, "beta": 108.61}, "sites": [["Be", "8f", 0.0826, 0.1862, 0.0755], ["Be", "8f", 0.17, 0.4389, 0.4242], ["As", "4e", 0, 0.0746, 0.25], ["As", "4e", 0, 0.5503, 0.25], ["As", "8f", 0.0798, 0.3125, 0.5705], ["As", "8f", 0.1691, 0.0627, 0.9273], ["As", "8f", 0.2381, 0.3122, 0.2504]], "relaxed_in": "r²SCAN", "starting_structure": "a guess, made by putting other elements into another crystal's structure, and relaxing or resizing it with learned potentials"}, "ground_state": {"method": "r²SCAN", "program": "our DFT code", "energy_above_hull_meV_per_atom": 0, "magnetic_order": "none"}, "notes_on_the_results": {"notes": ["VASP then ran DD-RSH-CAM on two of the defect's structures and on the perfect cell, with the atoms held. Those are the states that were stable in r²SCAN or might become so, and the hybrid hasn't tested any other charge. The valence-band top is the perfect cell's highest level, moved by r²SCAN's step from its k-point to the true top, and the gap of 1.0 eV is DD-RSH-CAM's by our DFT code. DD-RSH-CAM's share of exact exchange falls from 100% at short range to 9% at long range, which is the inverse of the crystal's electronic permittivity, and is half way between at 0.4 Å.", "As the Fermi level rises through the gap, the defect's charge goes from 0 to −1. (0/−1) is shallow: no deeper state of its hole was found, and a hydrogen-like model with a calculated band mass of 0.3 free-electron masses binds it by roughly 0.029 eV. No positive state was found to be stable in the gap.", "Counting from the valence-band top, the study from r²SCAN's energies, in HSE06's gap of 1.0 eV, has (0/−1) shallow, about 0.029 eV from the valence-band top by a hydrogen-like model.", "At a charge of −1, it has 2 Be at 2.25 Å and 2 As at 2.37 Å, where As had 2 Be at 2.27 Å and 2 As at 2.44 Å.", "In DD-RSH-CAM some of the charge is in a band at a charge of 0, so that state is left out.", "These further numbers aren't settled. A state at a charge of 0 isn't counted, since some of the charge is in a band. If it is counted, then by DD-RSH-CAM's own states, at 0 and −1, (0/−1) lies 0.13 eV above the valence-band top. The energy of so spread a hole depends on the cell. At its one k-point, the perfect crystal's highest filled level lies 0.36 eV below the valence-band top, and the hole gains up to 0.17 eV by exchange with itself.", "The remaining notes are on the crystal's structure and ground state.", "At its size, the gap in r²SCAN is typically 20 to 40% too narrow, by our tests, and can be under half the real one."]}, "run_times": {"this_property": ["Our DFT code, r²SCAN DFPT permittivity and Born charges with their ground state (24 atoms, 100 k-points, further k-points of its own for the field's response): 4.5 min on 16 vCPUs (AMD EPYC).", "Our DFT code, RPA@r²SCAN dielectric matrix at one q-point with its ground state (24 atoms, 1 k-point, 1,892 empty bands, 150 eV screening cutoff): 43 s on 16 vCPUs (AMD EPYC).", "Our DFT code, DD-RSH-CAM single point (24 atoms, 45 k-points): 3.5 min on 32 vCPUs (AMD EPYC).", "Our DFT code, DD-RSH-CAM's screened stand-in single point with band energies, 2 runs (24 atoms, 45 k-points): 3.8 min (bands at 1 k-point) and 4.5 min (bands at 2 k-points) on 32 vCPUs (AMD EPYC).", "Our DFT code, r²SCAN single point (24 atoms, 18 k-points): 17 s on 4 vCPUs (AMD EPYC).", "Our DFT code, HSE06 single point with band energies, 2 runs (24 atoms, 45 k-points): 4.1 min (bands at 2 k-points) and 4.5 min (bands at 1 k-point) on 32 vCPUs (AMD EPYC).", "Our DFT code, r²SCAN single point with band energies (24 atoms, 45 k-points, bands at 4 k-points): 12 s on 16 vCPUs (AMD EPYC).", "Our DFT code, r²SCAN DFPT Γ-point phonons, permittivity and Born charges with their ground state (24 atoms, 100 k-points, further k-points of its own for the field's response): 5.8 min on 16 vCPUs (AMD EPYC).", "pydefect, finite-size charge corrections, 10 runs: 2 to 3 s each on 4 vCPUs, summing to 21 s.", "Its runs, timed or not, include those on the perfect crystal, and the semilocal search for the defect's structures."]}}